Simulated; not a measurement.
{"formula": "ZnSnP2", "space_group": "I-42d", "property": "vacancy", "of": {"defect": "Sn vacancy", "ends_as": "P on Sn's site beside a vacancy of P", "charge": 0}, "method": {"name": "r²SCAN supercell, relaxed in a fixed cell", "program": "dft", "known_error": "In 25 pure metals the vacancy's energy was 0.3 eV from the measured one on average and up to 1.1 eV off, and five vacancies other than O's in compounds with a gap were 0.2 to 1.1 eV too low; no alloy or metallic compound was checked, and of magnetic compounds only two oxides, whose O vacancies were 0.3 and 0.9 eV too high."}, "notes": ["Those differ slightly, which adds to the error of any difference between the runs, and can by itself fail a check.", "It is in a supercell of 64 atoms that repeats every 11.3 Å.", "In the compound the chemical potential of Sn is at most its element's, and wherever it is lower, the vacancy costs less by as much.", "Only the neutral defect was calculated, though in a crystal with a gap a charged one may cost less.", "The values leave out spin–orbit coupling.", "The remaining notes are on the crystal's structure and ground state.", "The gap in r²SCAN is typically 20 to 30% too narrow, by our tests."], "caution": "Some of these results are doubtful; see the notes after them.", "structure": {"cell": {"a": 5.65, "c": 11.325}, "sites": [["Zn", "4a", 0, 0, 0], ["Sn", "4b", 0, 0, 0.5], ["P", "8d", 0.2283, 0.25, 0.125]], "relaxed_in": "r²SCAN", "starting_structure": "a calculated one from the Materials Project"}, "values": {"formation_energy_with_its_atom_put_in_its_element_eV": 2.11, "element_as": "grey Sn (space group Fd-3m)", "change_of_net_moment_muB": 0.0}, "ground_state": {"method": "r²SCAN", "program": "dft", "energy_above_hull_meV_per_atom": 0, "magnetic_order": "none"}, "notes_on_the_results": {"notes": ["With no atom moved, it would take 5.07 eV in a run without spin, and perhaps far less with spin.", "Relaxing moves the nearest atoms: 4 P by 0.21 to 2.47 Å inwards. One P atom moves into the empty site and leaves its own, so the defect is an antisite beside a vacancy of P. The distances that shorten by 0.4 Å or more, to under 3.6 Å, are 3 P–P from 4.12 to 2.27 Å and 1 P–P from 4.09 to 3.59 Å.", "The crystal's gap in r²SCAN is 1.25 eV, and the vacancy leaves no level deep in it, and no free electrons or holes.", "A learned potential (PET-OMat) gave DFT its first guess. It also pushed the atoms around this vacancy to look for other minima, and the lowest that it reached in that way led DFT to the form that counts. Such a search can miss a still lower one. Four further starting structures for DFT had a new bond or two between the vacancy's anions. Those gave no clearly lower form. Also relaxed: the same site from a starting structure with bonded anions, 2.38 eV higher (its largest move is P's 0.96 Å and its shortest new contact is P–P at 2.28 Å); the same site from a starting structure with bonded anions, 2.48 eV higher (its largest move is P's 0.94 Å and its shortest new contact is P–P at 2.29 Å); the same site from the undistorted crystal, 2.54 eV higher (its largest move is P's 0.14 Å); the same site from a starting structure with bonded anions, 3.03 eV higher."]}, "run_times": {"this_property": ["The learned potential PET-OMat, relaxations of a supercell with a vacancy (63 atoms, 1 defect position): 63 s on 16 vCPUs (AMD EPYC).", "r²SCAN relaxation in a fixed cell, 10 runs (9 k-points): from 28 s (63 atoms, 5 steps) to 3.9 min (63 atoms, 16 steps) on 16 vCPUs (Intel Xeon), summing to 18 min.", "r²SCAN single point, 16 runs (63 atoms): from 36 s (9 k-points) to 2.7 min (16 k-points) on 16 vCPUs (Intel Xeon), summing to 22 min.", "r²SCAN single point, 2 runs (8 atoms): 16 s (72 k-points) and 20 s (128 k-points) on 4 vCPUs (Intel Xeon).", "r²SCAN single point, 2 runs (63 atoms, 9 k-points, spin-polarised): 4.6 to 4.9 min each on 16 vCPUs (Intel Xeon).", "Together these used 13 vCPU-hours.", "Its runs, timed or not, include those on the perfect crystal, but not any shared ones behind its element's energy."]}}